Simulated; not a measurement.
{"formula": "Nb2S9", "space_group": "P-1", "property": "point defect", "of": {"defect": "As on S's site", "site": ["S", "2i", 0.0087, 0.5847, 0.7934]}, "method": {"name": "DD-RSH-CAM supercell at one k-point, with the atoms held where r²SCAN+rVV10 left them after a search in PBEsol, and corrected for its size", "program": "VASP 6.6.1, with our DFT code for the band gap and the permittivities, and pydefect 0.10.1 for the correction", "known_error": "Four deep acceptors' levels were 0.4 to 1.2 eV deeper than measured."}, "notes": ["VASP then ran DD-RSH-CAM on three of the defect's structures and on the perfect cell, with the atoms held. Those are the states that were stable in r²SCAN or might become so, and the hybrid hasn't tested any other charge. The valence-band top is the perfect cell's highest level, moved by r²SCAN's step from its k-point to the true top, and the gap of 2.4 eV is DD-RSH-CAM's by our DFT code. DD-RSH-CAM's share of exact exchange falls from 100% at short range to 15% at long range, which is the inverse of the crystal's electronic permittivity, and is half way between at 0.4 Å. Where a band edge is made of d levels whose shell isn't full, DD-RSH-CAM's gap can be far too wide: by 1 to 3 eV in the monoxides from MnO to NiO (Liu et al., 2020, J. Phys.: Condens. Matter 32, 015502). In our tests it is 0.7 eV too wide in TiO₂, whose shell is empty, and in LiCoO₂, whose cobalt has no moment, it is 6.5 eV where HSE06 gives 4.2.", "The remaining notes are on the crystal's structure and ground state.", "The gap in r²SCAN+rVV10 is typically 20 to 30% too narrow, by our tests."], "caution": "Some of these results are doubtful; see the notes after them.", "values": {"stable_charges": null, "transition_levels": null}, "structure": {"cell": {"a": 7.793, "b": 8.143, "c": 7.886, "alpha": 98.66, "beta": 91.12, "gamma": 94.31}, "sites": [["Nb", "2i", 0.0921, 0.1371, 0.1006], ["Nb", "2i", 0.4133, 0.3958, 0.3591], ["S", "2i", 0.0087, 0.5847, 0.7934], ["S", "2i", 0.0323, 0.8592, 0.1928], ["S", "2i", 0.0916, 0.3104, 0.4102], ["S", "2i", 0.1781, 0.0031, 0.8114], ["S", "2i", 0.2301, 0.4304, 0.084], ["S", "2i", 0.3503, 0.6933, 0.4632], ["S", "2i", 0.3978, 0.0927, 0.2061], ["S", "2i", 0.4258, 0.3343, 0.6635], ["S", "2i", 0.4398, 0.7371, 0.8947]], "relaxed_in": "r²SCAN+rVV10", "starting_structure": "a guess, made by putting other elements into another crystal's structure, and relaxing or resizing it with learned potentials"}, "ground_state": {"method": "r²SCAN+rVV10", "program": "our DFT code", "energy_above_hull_meV_per_atom": 26, "magnetic_order": "none"}, "notes_on_the_results": {"notes": ["Charges from +1 to −1 were calculated, in a supercell of 66 atoms whose images lie 11.2 Å apart. There, at one mean-value k-point, away from Γ, VASP relaxed ten defect structures with PBEsol, and then, with r²SCAN+rVV10, the best at each charge that the defect held. A relaxation stops, often at its first step in the second functional, once it is predicted to gain under 4 meV more in the first or 8 meV in the second, and that gain is counted. One that runs out of steps may have up to 50 meV left. The size correction (after Kumagai and Oba) uses a static permittivity of 5.3 to 9.1 by axis. Of three sites it is on the one that is lowest at a charge of −1, by 0.07 and 1.18 eV in PBEsol. Its other charges were started only there, and on another site its levels may differ. Of the nine sites that S has, only three were calculated.", "Its levels in DD-RSH-CAM aren't settled, since at a charge of +1 a carrier has a wide orbital, which in so small a cell gains up to 0.2 eV too much by exchange with itself.", "Counting from the valence-band top, the study from r²SCAN+rVV10's energies, in HSE06's gap of 2.0 eV, has (0/−1) at 0.51 eV. That puts (0/−1) 1.53 eV below HSE06's conduction-band bottom.", "These further numbers aren't settled. By DD-RSH-CAM's own states, at +1, 0 and −1, (+1/0) lies 0.31 eV above the valence-band top, and (0/−1) lies 1.02 eV above the valence-band top. The energy of so spread a hole depends on the cell. At its one k-point, the perfect crystal's highest filled level lies 0.10 eV below the valence-band top, and the hole gains up to 0.24 eV by exchange with itself."]}, "run_times": {"this_property": ["Our DFT code, r²SCAN DFPT permittivity and Born charges with their ground state (22 atoms, 48 k-points, further k-points of its own for the field's response): 69 s on 16 vCPUs (AMD EPYC).", "Our DFT code, RPA@r²SCAN dielectric matrix at one q-point with its ground state (22 atoms, 1 k-point, 2,057 empty bands, 150 eV screening cutoff): 50 s on 16 vCPUs (AMD EPYC).", "Our DFT code, DD-RSH-CAM single point (22 atoms, 36 k-points): 3.9 min on 32 vCPUs (AMD EPYC).", "Our DFT code, DD-RSH-CAM's screened stand-in single point with band energies (22 atoms, 36 k-points, bands at 3 k-points): 9.3 min on 32 vCPUs (AMD EPYC).", "Our DFT code, r²SCAN single point (22 atoms, 3×3×3 k-mesh): 8 s on 4 vCPUs (AMD EPYC).", "Our DFT code, r²SCAN single point (22 atoms, 90 k-points): 12 s on 16 vCPUs (AMD EPYC).", "Our DFT code, r²SCAN single point with band energies, 3 runs (22 atoms, 3×3×3 k-mesh): from 7 s (bands at 15 k-points) to 18 s (bands at 107 k-points) on 16 vCPUs (AMD EPYC), summing to 35 s.", "Our DFT code, HSE06 single point with band energies (22 atoms, 36 k-points, bands at 3 k-points): 4.4 min on 32 vCPUs (AMD EPYC).", "Our DFT code, r²SCAN single point with band energies (22 atoms, 48 k-points, bands at 4 k-points): 10 s on 16 vCPUs (AMD EPYC).", "Our DFT code, r²SCAN DFPT Γ-point phonons, permittivity and Born charges with their ground state (22 atoms, 48 k-points, further k-points of its own for the field's response): 2.6 min on 16 vCPUs (AMD EPYC).", "pydefect, finite-size charge corrections, 12 runs: 2 to 3 s each on 4 vCPUs (AMD EPYC), summing to 35 s.", "Its runs, timed or not, include those on the perfect crystal, and the semilocal search for the defect's structures."]}}